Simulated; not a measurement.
{"formula": "Li4ScSbO6", "space_group": "C2", "property": "spin–orbit splittings at the band edges", "method": {"name": "r²SCAN with spin–orbit coupling", "program": "dft", "known_error": "In our tests on 11 semiconductors with no atom heavier than tellurium, r²SCAN's split-off energies were typically 5% under the measured ones (in Carrier and Wei, arXiv:cond-mat/0403409), while its gaps are usually too narrow, and its spin splittings have had only one test against measurement (Sakano et al., arXiv:1205.3005)."}, "notes": ["The bands, and so the gap, were made self-consistent with spin–orbit coupling, with no atom moved.", "Coordinates of k are in the reciprocal axes of the conventional cell.", "The remaining notes are on the crystal's structure and ground state.", "The gap in r²SCAN is typically 20 to 30% too narrow, by our tests."], "structure": {"cell": {"a": 5.264, "b": 9.088, "c": 5.191, "beta": 110.01}, "sites": [["Li", "2a", 0, 0, 0], ["Li", "2a", 0, 0.3165, 0], ["Li", "2a", 0, 0.6467, 0], ["Li", "2b", 0, 0.1562, 0.5], ["Sc", "2b", 0, 0.8233, 0.5], ["Sb", "2b", 0, 0.4889, 0.5], ["O", "4c", 0.2255, 0.6484, 0.7364], ["O", "4c", 0.2349, 0.4849, 0.2705], ["O", "4c", 0.2422, 0.3361, 0.7334]], "relaxed_in": "r²SCAN", "starting_structure": "a calculated one from the Open Quantum Materials Database"}, "values": {"r²SCAN_gap_without_the_coupling_eV": 4.49, "r²SCAN_gap_with_the_coupling_eV": 4.5, "valence_top_at": "zone-boundary point k = (0, 1, 0)", "conduction_bottom_at": "Γ", "valence_spin_splitting_meV": 0, "valence_spin_splitting_coefficient_α_eV_Å": "under 0.05", "conduction_spin_splitting_meV": 0, "conduction_spin_splitting_coefficient_α_eV_Å": "under 0.05"}, "ground_state": {"method": "r²SCAN", "program": "dft", "energy_above_hull_meV_per_atom": 8, "magnetic_order": "none"}, "notes_on_the_results": {"notes": ["Without the coupling, neither edge is a threefold level that lies clear of the other bands, so no split-off energy is given.", "Spins at the valence edge: the band's two branches lie within 1 meV of each other. Near the zone-boundary point k = (0, 1, 0) they have no splitting that is linear in k, or one with a coefficient under 0.05 eV Å. The fit gives about 0.013, which is too small to be resolved here.", "Spins at the conduction edge: the band's two branches lie within 1 meV of each other. Near Γ they have no splitting that is linear in k, or one with a coefficient under 0.05 eV Å."]}, "run_times": {"this_property": ["r²SCAN+SOC single point with band energies (12 atoms, 100 k-points, with a search for the band edges over many further k-points): 9 s on 16 vCPUs (AMD EPYC)."]}}